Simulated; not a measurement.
{"formula": "Zr2Se2S", "space_group": "C2/c", "property": "orbital make-up of the electronic states", "method": {"name": "r²SCAN, with Löwdin's projections of the states", "program": "our DFT code", "known_error": "In our tests on 61 crystals, our DFT code and VASP agreed within 0.05 eV on a centre and 1 point on a share nine times in ten, but another choice of orbitals often changes a share by 10 to 60% of itself, and typically moves a centre by 0.1 eV, or by 0.3 for an early metal's d and 0.7 for a metal's p."}, "notes": ["Our DFT code projects the states on free atoms' orbitals, made orthogonal by Löwdin's method, and our own script averages over energy, so counts and shares are approximate.", "A shell's centre is the mean energy of the middle 80% of its filled states, over all its element's atoms, and its marks are the means around their 10% and 90% points. Its count includes its share of the bonds, so a formally empty shell has one too.", "Energies are from the Fermi level, and states are counted down to −17 eV. A shell may have gaps between its marks, so its centre is a mean and needn't be a level. Weight in a distant band can pull a mark far out, and the centre too.", "Densities of states are of both spins, and are converged to about 5%, except beside narrow peaks and in dips. Those at the Fermi level are averaged over about 0.1 eV, so beside a steep edge they take in its tail.", "The rest of the states lies in shells that aren't named, such as most elements' outer s, or in no orbital, as between the atoms. Most metals' empty p shells aren't projected on, so their neighbours' counts and shares take in part of that weight.", "These states are calculated without spin–orbit coupling, which would split Se 4p."], "structure": {"cell": {"a": 6.473, "b": 11.337, "c": 6.448, "beta": 108.86}, "sites": [["Zr", "8f", 0.2325, 0.0781, 0.0047], ["Se", "4e", 0, 0.4087, 0.25], ["Se", "4e", 0, 0.748, 0.25], ["S", "4e", 0, 0.0857, 0.25]], "relaxed_in": "r²SCAN", "starting_structure": "a calculated one from the Alexandria database"}, "values": {"filled_shells": {"Zr 4d": {"electrons_per_atom": 2.9, "centre_eV": null, "lower_mark_eV": null, "upper_mark_eV": -0.3}, "Se 4p": {"electrons_per_atom": 4.6, "centre_eV": -3.93, "lower_mark_eV": -5.7, "upper_mark_eV": -2.2}, "S 3p": {"electrons_per_atom": 4.5, "centre_eV": -4.76, "lower_mark_eV": -6.0, "upper_mark_eV": -3.1}}, "states_at_the_fermi_level_per_eV_per_atom": 0.5, "mean_states_per_eV_per_atom_in_ranges_from_the_fermi_level": {"−1.5 to 0 eV": 0.27, "−0.3 to 0 eV": 0.55, "0 to 0.3 eV": 0.43, "0 to 1.5 eV": 0.56}, "shares_at_the_fermi_level_percent": {"Zr 4d": 77, "Se 4p": 14, "S 3p": 4, "the rest": 5}, "states_at_the_fermi_level_per_eV_per_atom_of_its_element": {"Zr 4d": 0.97, "Se 4p": 0.18, "S 3p": 0.092}}, "ground_state": {"method": "r²SCAN", "program": "our DFT code", "energy_above_hull_meV_per_atom": 60, "magnetic_order": "none"}, "notes_on_the_results": {"notes": ["Part of Zr 4d lies far down, among the s bands, which pull its lower mark down to −9.5 eV, and can pull its centre too, which comes out at −3.58 eV, so neither is given as a value.", "Within 1.5 eV of the Fermi level the density of states, per eV and atom and averaged over about 0.1 eV, is highest (0.81) at +0.90 eV. Within 1.5 eV of the Fermi level it is lowest (0.008) at the lower end of that range.", "The remaining notes are on the crystal's structure and ground state.", "Another structure of this formula, one from Alexandria in space group Immm, lies 18 meV per atom below the crystal."]}, "run_times": {"this_property": ["Our DFT code, r²SCAN single point with density of states (10 atoms, 294 k-points, 1,584-point k-mesh for the density of states): 72 s on 16 vCPUs (Intel Xeon)."]}}